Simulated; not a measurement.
{"formula": "SrYAu2", "space_group": "P4/mmm", "property": "Mössbauer parameters", "of": {"nucleus": "197Au"}, "method": {"name": "r²SCAN", "program": "dft", "known_error": "Those of linear gold(I) were 11 to 38% too small, and those of square-planar gold(III) up to 1.9 mm/s off, most of all where the measured one is near zero."}, "notes": ["Spin–orbit coupling is left out, which can move the gradients at and beside Au. In our tests it moved some heavy elements' by next to nothing, and Bi's in Bi₂Se₃ by over half.", "The line was fitted to shifts from −1.47 to +2.45 mm/s, so one outside that range may be further off."], "values": {"sites": {"Au": {"isomer_shift_mm_per_s": null, "quadrupole_splitting_mm_per_s": -0.53, "Vzz_1e21_V_per_m2": -5.02, "asymmetry": 0, "Vzz_axis": "along c (towards a neighbouring Au)"}}}, "structure": {"cell": {"a": 3.681, "c": 7.478}, "sites": [["Sr", "1a", 0, 0, 0], ["Y", "1b", 0, 0, 0.5], ["Au", "2h", 0.5, 0.5, 0.2899]], "relaxed_in": "r²SCAN", "starting_structure": "a calculated one from the Alexandria database"}, "ground_state": {"method": "r²SCAN", "program": "dft", "energy_above_hull_meV_per_atom": 47, "magnetic_order": "none"}, "notes_on_the_results": {"notes": ["The parameters are for atoms at rest. Velocities are for the γ ray of 77.3 keV. The splitting has the sign of eQVzz, for the ground level's tabulated quadrupole moment Q of +547 mb (Stone, IAEA, INDC(NDS)-0833, 2021).", "At Au the isomer shift comes out as +6.30 mm/s.", "By Löwdin's projections in the DFT code, Au's d orbitals hold 9.64 electrons, and dxy + dx²−y² − (dxz + dyz)/2 − dz² is −0.01, with z along the axis of Vzz. These counts move charge from anions to cations, so they compare only between sites with like neighbours, and to about 0.03 electron. A positive imbalance makes Vzz more positive, but uneven p orbitals, which aren't counted, often outweigh it.", "The isomer shift is against a source in Pt, from the density at the nucleus by a straight line that is fitted to the measured shifts of 12 sites. It misses those by nearly a fifth of their range, so the shift isn't given as a value."]}, "run_times": {"this_property": ["r²SCAN single point with electric field gradients (4 atoms, 9,680 k-points): 34 s on 4 vCPUs (Intel Xeon).", "r²SCAN single point with electric field gradients on a coarser k-mesh as a check (4 atoms, 3,872 k-points): 28 s on 4 vCPUs (Intel Xeon).", "r²SCAN single point (4 atoms, 1,944 k-points): 21 s on 4 vCPUs (AMD EPYC).", "Together these used 5.5 vCPU-minutes."]}}